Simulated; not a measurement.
{"material": "amorphous In₁₅Se₇₇Te₈", "nominal_atomic_percent": {"In": 15.0, "Se": 77.0, "Te": 8.0}, "how_its_cells_were_made": "A learned potential (a NEP) cooled 6 melts of about 100 atoms (starting temperature 1200 K) at 0.7 K/ps, under 0.3 GPa, and another, PET-MAD, annealed them. VASP, in r²SCAN+rVV10 without spin, then relaxed each glass's atoms and volume at 0 K. The melts were cooled under a load, which was chosen to bring six trial glasses near their measured densities. So fast a quench leaves more disorder than a real glass has, and the composition may really crystallise or unmix.", "cell": "Number 1 of 6. One cell's values scatter about the glass's.", "atoms_in_the_cell": {"In": 14, "Se": 75, "Te": 8}, "structure": {"method": "A learned potential's quench, last relaxed in r²SCAN+rVV10 by our DFT code.", "cubic_cell_side_angstrom": 14.288, "positions_angstrom": {"In": [[13.46, 8.69, 10.35], [8.78, 10.92, 8.03], [6.61, 3.3, 6.09], [7.93, 14.23, 6.95], [7.1, 1.08, 3.22], [14.12, 5.66, 2.58], [5.77, 5.61, 12.85], [7.85, 12.78, 0.45], [3.17, 6.94, 1.08], [7.57, 13.18, 10.58], [6.12, 4.87, 2.47], [6.18, 9.43, 3.0], [10.82, 13.4, 9.11], [6.7, 1.61, 13.69]], "Se": [[5.23, 12.87, 12.0], [6.04, 4.02, 10.65], [8.43, 4.29, 10.75], [5.57, 1.78, 11.32], [8.71, 1.93, 5.28], [4.47, 10.56, 1.34], [4.23, 7.42, 8.91], [1.69, 13.59, 1.78], [6.05, 9.3, 6.09], [4.76, 7.35, 6.59], [13.03, 12.5, 3.03], [0.85, 6.46, 4.83], [12.94, 13.54, 0.9], [11.44, 5.22, 5.42], [2.8, 10.46, 2.99], [0.69, 6.78, 9.57], [4.81, 7.04, 3.13], [7.48, 11.57, 4.08], [2.12, 2.05, 7.74], [9.7, 11.41, 10.45], [13.05, 0.07, 10.0], [11.27, 3.33, 4.01], [1.4, 8.71, 2.08], [1.56, 4.97, 0.8], [2.83, 4.23, 7.17], [8.65, 8.69, 2.55], [6.23, 13.4, 4.88], [5.15, 2.91, 3.96], [2.56, 4.81, 4.91], [5.1, 3.84, 0.3], [1.81, 13.38, 5.28], [12.12, 9.04, 4.28], [5.71, 14.16, 1.15], [8.67, 7.06, 4.28], [13.31, 3.1, 2.9], [12.04, 11.89, 13.7], [4.03, 7.53, 12.95], [8.3, 8.78, 6.72], [2.74, 1.25, 13.34], [0.41, 10.85, 11.43], [6.4, 9.7, 10.73], [8.63, 10.43, 14.13], [13.22, 4.58, 6.85], [5.75, 1.65, 7.94], [12.58, 5.0, 12.7], [10.32, 12.6, 6.63], [2.63, 10.44, 10.59], [3.35, 13.57, 3.45], [3.54, 12.58, 10.36], [1.39, 2.12, 11.68], [9.39, 13.6, 2.46], [11.48, 4.75, 10.71], [6.42, 7.55, 9.85], [0.24, 13.16, 8.58], [11.5, 8.36, 12.06], [11.64, 8.31, 8.27], [7.87, 7.09, 13.38], [13.45, 11.09, 8.57], [12.99, 1.03, 5.97], [0.35, 2.02, 4.83], [12.58, 2.64, 7.86], [12.05, 6.95, 1.63], [8.67, 14.27, 12.77], [1.75, 1.59, 1.19], [1.21, 9.59, 5.75], [7.36, 5.46, 7.32], [9.09, 4.32, 8.42], [8.38, 2.67, 1.22], [6.54, 12.23, 8.27], [1.26, 5.95, 11.74], [8.91, 0.88, 9.28], [3.87, 0.69, 6.89], [12.87, 9.9, 0.25], [2.57, 4.13, 11.14], [8.63, 5.14, 2.91]], "Te": [[10.56, 1.26, 1.25], [13.22, 10.81, 5.88], [6.43, 9.19, 13.37], [2.63, 11.49, 6.76], [10.89, 10.97, 3.12], [10.81, 5.12, 0.38], [1.09, 9.64, 13.86], [10.34, 7.2, 10.14]]}}, "density": {"method": "The volume that VASP's r²SCAN+rVV10 gave after the learned potential's quench.", "known_error": "It was about 4% under the measured density in 32 chalcogenide glasses and films.", "g_per_cm3": 4.87}, "thermal_conductivity": {"method": "Calculated by the harmonic theory of Allen and Feldman, in r²SCAN+rVV10 without spin, by our plane-wave PAW DFT code. That relaxed the cell's atoms again at its volume, to 0.003 eV/Å, and found its force constants by perturbation theory, at 300 eV and Γ. They were interpolated to 4×4×4 wavevectors. The long-ranged forces of the Born charges are left out in this cell, where the filled and empty levels at that k-point, which may be a defect's, lie within 0.5 eV, and the levels there are smeared by 0.05 eV. A mode's diffusivity sums its couplings to the others by the heat flux, and we gave that sum's delta function a Gaussian's standard deviation of 0.36 meV, which is four spacings of the lower half of the modes. The modes have Bose–Einstein statistics, and the structure is frozen at every temperature. Anharmonicity, the long free paths of sound waves, any electrons' heat and a film's interfaces are left out.", "known_error": "It usually reads low, and it failed its check on changes. For about 35 chalcogenide glasses and films at room temperature, it gave a median of about 0.75 of the measured value, and 0.6 to 1.15 for eight in ten. Most bulk selenides read about 0.7, as did Ge₂Sb₂Te₅, the best-measured film, while one laboratory's films and two Te-rich glasses mostly read high. It followed the changes among bulk Ge–Ga–Se glasses, but among like tellurides it did worse than assuming none. Other temperatures are unchecked, and many such glasses soften or crystallise below 600 K.", "cautions": ["Some of these results are doubtful; see the notes after them."], "at_300_k_w_per_m_k": 0.14, "along_x_y_and_z_at_300_k_w_per_m_k": [0.118, 0.156, 0.144], "by_temperature_w_per_m_k": {"100 K": 0.129, "150 K": 0.135, "200 K": 0.138, "250 K": 0.139, "300 K": 0.14, "400 K": 0.14, "500 K": 0.141, "600 K": 0.141}, "notes_on_the_results": {"cautions": ["In this cell, some interpolated modes away from Γ are imaginary, and are left out."]}}, "run_times": ["r²SCAN+rVV10 relaxation, perturbation theory and Allen–Feldman sums in our DFT code (97 atoms): 1,128 s on 16 vCPUs (AMD EPYC)."]}